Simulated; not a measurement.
{"formula": "InGa7O12", "space_group": "P-1", "property": "point defect", "of": {"defect": "O vacancy", "site": ["O", "2i", 0.0561, 0.2724, 0.0384]}, "method": {"name": "DD-RSH-CAM supercell at one k-point, with the atoms held where r²SCAN left them after a search in PBEsol, and corrected for its size", "program": "VASP 6.6.1, with our DFT code for the band gap and the permittivities, and pydefect 0.10.1 for the correction", "known_error": "Seven anion vacancies' levels were 0.2 eV from measured ones on average."}, "notes": ["Only the nearest neighbours are listed, so longer bonds may be left out.", "In our tests on nine oxides of Zn, Cd or main-group metals, DD-RSH-CAM's gap was always wider than the measured one, by 0.7 eV on average. So this gap may be too wide, and levels may lie nearer one edge or both than is given.", "The remaining notes are on the crystal's structure and ground state.", "The gap in r²SCAN is typically 20 to 30% too narrow, by our tests."], "caution": "Some of these results are doubtful; see the notes after them.", "structure": {"cell": {"a": 7.648, "b": 7.747, "c": 8.508, "alpha": 72.23, "beta": 75.52, "gamma": 67.08}, "sites": [["In", "2i", 0.0227, 0.2895, 0.2882], ["Ga", "2i", 0.0923, 0.0959, 0.7071], ["Ga", "2i", 0.1645, 0.6662, 0.0469], ["Ga", "2i", 0.2274, 0.4593, 0.4589], ["Ga", "2i", 0.2801, 0.0402, 0.0355], ["Ga", "2i", 0.3498, 0.8414, 0.4509], ["Ga", "2i", 0.4175, 0.4071, 0.7948], ["Ga", "2i", 0.4774, 0.2107, 0.2099], ["O", "2i", 0.0352, 0.3173, 0.536], ["O", "2i", 0.0561, 0.2724, 0.0384], ["O", "2i", 0.1259, 0.8711, 0.1334], ["O", "2i", 0.1369, 0.8988, 0.6093], ["O", "2i", 0.2163, 0.4606, 0.6877], ["O", "2i", 0.2259, 0.4456, 0.2201], ["O", "2i", 0.3023, 0.0197, 0.8104], ["O", "2i", 0.3021, 0.0537, 0.2687], ["O", "2i", 0.3708, 0.6182, 0.8786], ["O", "2i", 0.3724, 0.6361, 0.3702], ["O", "2i", 0.4452, 0.2248, 0.4411], ["O", "2i", 0.4649, 0.1912, 0.973]], "relaxed_in": "r²SCAN", "starting_structure": "an ordered model of a disordered alloy, made by putting other elements into a structure from the Materials Project or the Crystallography Open Database and relaxing it with the learned potential PET-OMat"}, "values": {"host_band_gap_eV": 5.41, "stable_charges": [2, 0], "further_charges_may_be_stable": true, "transition_levels": [{"charges": "+2/0", "above_valence_band_eV": 3.78, "below_conduction_band_eV": 1.64}]}, "ground_state": {"method": "r²SCAN", "program": "our DFT code", "energy_above_hull_meV_per_atom": 7, "magnetic_order": "none"}, "notes_on_the_results": {"notes": ["Charges from +2 to 0 were calculated, in a supercell of 120 atoms whose images lie 9.9 Å apart. There, at one mean-value k-point, away from Γ, VASP relaxed ten defect structures with PBEsol, and then, with r²SCAN, the best at each charge that the defect held. A relaxation stops, often at its first step in the second functional, once it is predicted to gain under 4 meV more in the first or 8 meV in the second, and that gain is counted. One that runs out of steps may have up to 50 meV left. The size correction (after Kumagai and Oba) uses a static permittivity of 9.9 to 12.3 by axis. Of three sites it is on the one that is lowest at a charge of +2, by 0.01 and 0.50 eV in PBEsol. Its other charges were started only there, and on another site its levels may differ. Of the twelve sites that O has, only three were calculated.", "VASP then ran DD-RSH-CAM on three of the defect's structures and on the perfect cell, with the atoms held. Those are the states that were stable in r²SCAN or might become so, and the hybrid hasn't tested any other charge. The valence-band top is the perfect cell's highest level, moved by r²SCAN's step from its k-point to the true top, and the gap of 5.4 eV is DD-RSH-CAM's by our DFT code. DD-RSH-CAM's share of exact exchange falls from 100% at short range to 26% at long range, which is the inverse of the crystal's electronic permittivity, and is half way between at 0.3 Å.", "As the Fermi level rises through the gap, the defect's charge goes from +2 to 0. (+2/0) lies 3.78 eV above the valence-band top and 1.64 eV below the conduction-band bottom. It takes more than one electron at once (negative U), and there the charge +1 lies 0.29 eV higher. No negative state was found to be stable in the gap.", "Counting from the valence-band top, the study from r²SCAN's energies, in HSE06's gap of 3.9 eV, has (+2/0) at 2.52 eV. That puts (+2/0) 1.41 eV below HSE06's conduction-band bottom.", "At a charge of +2, one Ga atom nearby moves 1.1 Å away from the site, and then has 3 O at 1.83 Å. At a charge of 0, its 2 nearest Ga (at first 1.84 to 1.94 Å away) move by up to 0.2 Å outwards and 0.2 Å inwards, and its nearest In (at first 2.11 Å away) moves about 0.3 Å inwards.", "No run was made at a negative charge, since the search stops where PBEsol shows no level of the defect's own for more electrons, so such a state isn't ruled out."]}, "run_times": {"this_property": ["Our DFT code, r²SCAN DFPT permittivity and Born charges with their ground state (40 atoms, 48 k-points, further k-points of its own for the field's response): 3.6 min on 16 vCPUs (AMD EPYC).", "Our DFT code, RPA@r²SCAN dielectric matrix at one q-point with its ground state (40 atoms, 1 k-point, 1,824 empty bands, 150 eV screening cutoff): 60 s on 16 vCPUs (AMD EPYC).", "Our DFT code, DD-RSH-CAM single point (40 atoms, 3×3×3 k-mesh): 4.1 min on 32 vCPUs (AMD EPYC).", "Our DFT code, r²SCAN single point (40 atoms, 3×3×3 k-mesh): 18 s on 4 vCPUs (Intel Xeon 6975P-C).", "Our DFT code, HSE06 single point (40 atoms, 3×3×3 k-mesh): 2.3 min on 32 vCPUs (AMD EPYC).", "Our DFT code, r²SCAN single point with band energies (40 atoms, 48 k-points, bands at 4 k-points): 41 s on 4 vCPUs (Intel Xeon 6975P-C).", "Our DFT code, r²SCAN DFPT Γ-point phonons, permittivity and Born charges with their ground state (40 atoms, 48 k-points, further k-points of its own for the field's response): 7.9 min on 16 vCPUs (AMD EPYC).", "pydefect, finite-size charge corrections, 10 runs: 2 to 3 s each on 4 vCPUs (Intel Xeon), summing to 28 s.", "Its runs, timed or not, include those on the perfect crystal, and the semilocal search for the defect's structures."]}}